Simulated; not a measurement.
{"formula": "BiI", "space_group": "C2/m", "property": "Bader charges", "method": {"name": "r²SCAN+rVV10, with Bader's analysis of the density", "program": "our DFT code", "known_error": "In our tests on over 100 crystals, our DFT code's and VASP's mean charges of an element differed by 0.01 e in the median, and by about 0.3 e at most, in perchlorates, where our DFT code's match a calculation with all the electrons."}, "notes": ["Sites are numbered by element in the order of the structure's list, and are given only where an element's atoms differ by 0.05 e or more.", "A Bader charge is not an oxidation state: in a salt it's usually smaller, and in an alloy it also counts how the atoms share the space.", "Our own script averages the atoms' charges, and gives any maximum of the density on a bond between two like atoms of a non-metal or metalloid to those atoms.", "The values leave out spin–orbit coupling.", "The remaining notes are on the crystal's structure and ground state.", "Without spin–orbit coupling, the gap in r²SCAN+rVV10 of a compound of Pb, Bi or Po can be far wider than the real one, as it is in PbTe and Bi₂Te₃.", "With spin–orbit coupling a gap in r²SCAN+rVV10 is usually too narrow, so it needn't be nearer the real one than the gap without."], "structure": {"cell": {"a": 14.805, "b": 4.363, "c": 10.571, "beta": 108.4}, "sites": [["Bi", "4i", 0.1772, 0, 0.4898], ["Bi", "4i", 0.2065, 0, 0.7896], ["I", "4i", 0.1354, 0, 0.1192], ["I", "4i", 0.4511, 0, 0.2739]], "relaxed_in": "r²SCAN+rVV10", "starting_structure": "a measured one from the Crystallography Open Database"}, "values": {"mean_charges_e": {"Bi": 0.44, "I": -0.44}, "charges_of_unlike_sites_e": {"Bi1": 0.11, "Bi2": 0.77}, "mean_basin_volumes_Å3": {"Bi": 34.0, "I": 46.9}}, "ground_state": {"method": "r²SCAN+rVV10", "program": "our DFT code", "energy_above_hull_meV_per_atom": 12, "magnetic_order": "none"}, "run_times": {"this_property": ["Our DFT code, r²SCAN+rVV10 single point with Bader charges (8 atoms, 120 k-points): 35 s on 4 vCPUs (AMD EPYC)."]}}